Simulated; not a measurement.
{"film": "amorphous InGaZnO₄ (cooled at 270 K/ps)", "defect": "an oxygen vacancy", "series": "Oxygen vacancies in amorphous InGaZnO₄ (cooled at 270 K/ps), from site to site", "method": "Plane-wave PAW DFT in our DFT code, at the one k-point (¼, ¼, ¼) and at the film's own fixed lattice. r²SCAN found the structures, with the middle of a smooth cutoff at 330 eV in the searches and then at 540 eV. HSE06, DD-PBE0 and HISS are single points at those structures, at 510 eV. DD-PBE0 has 1/ε∞ = 0.279 of exact exchange, by the film's calculated ε∞, and HISS is a double range-separated hybrid. An even number of electrons was relaxed without spin, and then tested for a lower magnetic state in r²SCAN, but in the hybrids only at saddles with a narrow gap. \"HSE06, relaxed\" is no single point, but has each structure converged again in HSE06. At each charge DFT relaxed starting structures about the site, and for a full shell that stayed there a learned potential proposed more. The lowest form at the site was taken, which needn't be the lowest in the cell. Where hops were searched, it then settled, step by step, into any lower minimum that it reaches with its electrons kept, either over less than 0.2 eV or, if that minimum is no hop away, by a way no higher than its lowest hop. Values are for the settled form unless they say otherwise. A vacancy lies at that O site of the perfect film which is left over when all O are matched to those by the least movement, so it can move while trapped electrons stay on some of the same metals. An ionised one often settles at another site, and its main level then includes that move. Annealing, which wasn't done, would let an ionised one find lower sites and the glass close up further about it, and so raise its levels. A formation energy has the Fermi level at the conduction edge, counts O from ½O₂ and H from ½H₂ at rest, and has Kumagai and Oba's correction for a charge's images. A level (q/q′) is the Fermi level at which those charges tie. Levels are counted from the same method's conduction edge in the perfect cell, with its atoms at rest, so a negative one is in the gap and a positive one in the band. That edge is at Γ, from a 2×2×2 mesh. Electrons that spread over more than a quarter of the atoms are the band's, and give no value. Atoms' shares and charges, lengths and harmonic wavenumbers are r²SCAN's. A free energy adds the ideal gas and three modes for each atom that comes or goes, and no other change in the film's vibrations or edges. To see whether the glass itself had relaxed, each full shell's form was undone, with any missing O put back in the best of up to 25 holes. A form one hop away wasn't, and may include such a gain. It's the end of one of the lowest few hops, and others may end lower. In, Ga and Zn count as bonded to O within 2.65, 2.35 and 2.5 Å, and to H within 2.45, 2.2 and 2.25. A bond to O is broken or made if it passes that by 0.15 Å on both sides. Coordinates are in Å from the O, the vacant site, the H or the middle of two H.", "film's_making": "The film is modelled by 8 cubic, periodic and stoichiometric cells of 168 atoms, with no surface and no hydrogen of their own. A learned potential cooled each from a melt, at 270 K/ps from 1,900 to 700 K, at no pressure. r²SCAN relaxed the cells to zero pressure, though a cube keeps a shear stress of about 1 GPa, and aged them: it put a vacancy (neutral, and +2) or a proton at each O, or a hydride beside each metal atom, relaxed, undid that and relaxed again, and kept any form that was over 0.04 eV lower with no O–O or metal–metal bond. A wider search can still find lower ones. A sputtered or ALD film isn't made so, and its structure may differ.", "known_errors": "At 34 sites r²SCAN's search was repeated with twice the effort and another seed. Of their 60 forms, 49 kept their energy within 0.05 eV. Seven came out lower, by up to 0.4 eV (about 30% of r²SCAN's gap), and four higher, by up to 0.75. Forms in five compositions were relaxed again in cells eight times as large, in r²SCAN at the lower cutoff and with no new search. Some bare vacancies then gave their electrons to the band, and fell by 0.4 to 1.5 eV (30% of r²SCAN's gap or more), so the small cell can hold forms that a film wouldn't. They were all three neutral ones whose filled level lay within 0.3 eV of the conduction edge, three of 13 from there to 0.7, and seven of nine at +1 within 0.6, but none of 13 deeper forms. With electrons kept at the defect, 39 levels moved by 0.05 eV (root mean square; 4% of that gap), and 81 formation energies by 0.06, but 20 others, in which more than five atoms move over 0.5 Å, by 0.18 (15%). At the same structures, 16 r²SCAN levels differed in VASP by 0.04 eV, and 40 formation energies by 0.07 (root mean squares; 3 and 5% of the gap). From each method's conduction edge, 29 levels lay on average 0.57 eV higher in r²SCAN than in the RPA with G₀W₀'s edge, and 0.40 higher in HSE06 (19 and 14% of G₀W₀'s gap). DD-PBE0's and HISS's differed from the RPA's by 2 and 5% of it (root mean squares), though their gaps are 17% wider. Where the ionised vacancy barely stays at its site, how far it settles depends on the search. ", "lab_check": "We found no measured thermodynamic level or formation energy of this defect in an amorphous film, so those and their trends with composition are unchecked. In crystalline ZnO, each method makes the vacancy deep, with no stable +1 charge, as is observed. Its filled level's depth there was 32% (1.0 eV) less than its absorption peak's energy in HSE06, which misses our bar of 0.8 eV, and 9 to 11% less in DD-PBE0 and HISS. With no bar set, 53 neutral vacancies' filled levels in amorphous InGaZnO₄ were compared with the mean optical depths of states in two sorts of transistor, which were put down to vacancies only by comparison with DFT. On average HSE06's were 17 and 31% too shallow, DD-PBE0's 36 and 13% too deep, and HISS's within 15%. HSE06's gap of amorphous InGaZnO₄ is 21% under measured ones, and DD-PBE0's and HISS's are 8 to 9% over.", "cell": {"atoms": "In24 Ga24 Zn24 O96", "side_Å": 13.01, "film's_density_g/cm³": 5.75}, "site": "cell 3, site 167 (In2Zn2), an O that was chosen at random, apart from its cell's others", "that_O_in_the_perfect_film": {"its_metals_(and_how_many_O_each_has)": "Zn at 1.87 Å (4 O), Zn at 1.98 Å (5 O), In at 2.08 Å (6 O), In at 2.22 Å (6 O)", "Bader_charge_e": -1.28, "electron's_potential_energy_over_the_mean_at_O_eV": 0.01, "atoms_within_3.5_Å_xyz": "O 0.00 0.00 0.00; Zn 1.79 0.53 0.11; Zn -1.15 1.17 1.11; In -0.73 -1.91 0.37; In -0.85 0.46 -2.00; O -1.79 1.94 -0.72; O -2.22 -1.23 -1.16; O -2.32 -0.46 1.55; O 0.40 2.81 0.68; O 0.77 -0.56 -2.86; O 2.45 -0.05 1.87; O 0.49 2.16 -2.21; O 0.63 -2.90 -1.22; O 0.92 -2.73 1.44; O 3.10 -0.84 -0.57; Ga -0.25 3.32 -1.02"}, "cell's_gap_eV": {"r²SCAN": 1.24, "HSE06": 2.32, "DD-PBE0": 3.29, "HISS": 3.19, "HSE06, relaxed": 2.4}, "calculated_static_permittivity_in_the_correction": 12.3, "charges": [{"charge": "+2", "starting_structures": "28, of which 5 went to another place or bonding", "has_settled_at_another_O_site": {"its_metals_(and_how_many_O_each_has)": "Ga at 1.79 Å (4 O), Zn at 1.96 Å (4 O), In at 2.13 Å (5 O)", "Bader_charge_e": -1.3, "electron's_potential_energy_over_the_mean_at_O_eV": 0.13}, "from_the_chosen_site_Å": 3.08, "film's_change": {"furthest_move": "O by 1.74 Å", "move_over_0.5_Å": "6 O, 1 In and 1 Zn", "bonds_broken": "2 In–O, 1 Ga–O and 1 Zn–O", "bonds_made": "1 In–O and 3 Zn–O"}, "atoms_within_3.5_Å_xyz": "Ga -0.89 0.69 1.27; O -1.69 0.23 -0.40; O 0.66 0.16 2.18; Zn -0.85 0.87 -2.05; O 0.51 -0.60 -2.38; O 1.19 -2.40 0.61; O -0.45 2.52 1.08; In 1.91 -1.76 -1.23; Zn 0.89 -1.82 2.37; O -1.50 -2.75 -0.26; O 0.68 2.17 -2.32; O -2.08 0.32 2.64", "formation_energy_eV": {"r²SCAN": 3.3, "HSE06": 3.59, "DD-PBE0": 4.51, "HISS": 4.85}, "of_which_the_images'_correction_in_r²SCAN_eV": 0.43, "a_lower_form_one_hop_away": {"hop": "the vacancy moves", "barrier_in_r²SCAN_eV": 1.02, "formation_energy_eV": {"r²SCAN": 2.7, "HSE06": 2.89, "DD-PBE0": 3.79, "HISS": 3.98, "HSE06, relaxed": 2.93}}, "formation_energy_at_the_chosen_site,_before_it_settles_eV": {"r²SCAN": 4.05, "HSE06": 4.4, "DD-PBE0": 5.34, "HISS": 5.74, "HSE06, relaxed": 4.44}}, {"charge": "+1", "starting_structures": "4, of which 1 gave electrons to the conduction band", "trapped_electrons": {"of_the_highest_filled_level": "In with 5 O has 17% (and gains 0.32 e), Zn with 5 O has 9% (and gains 0.12 e), Zn with 4 O has 7% (and gains 0.11 e)", "closest_of_those_metals": "Zn–Zn at 3.13 Å, against 3.17 in the perfect film"}, "film's_change": {"furthest_move": "Zn by 0.74 Å", "move_over_0.5_Å": "1 Zn and 2 O", "bonds_broken": "1 Zn–O", "bonds_made": "2 Zn–O"}, "trapped_electrons'_Kohn–Sham_level_eV": {"r²SCAN": -0.38, "HSE06": -0.81, "DD-PBE0": -1.63, "HISS": -1.21, "HSE06, relaxed": -0.97}, "formation_energy_eV": {"r²SCAN": 4.11, "HSE06": 4.25, "DD-PBE0": 4.78, "HISS": 5.26, "HSE06, relaxed": 4.28}, "of_which_the_images'_correction_in_r²SCAN_eV": 0.13}, {"charge": "0", "starting_structures": "30", "trapped_electrons": {"of_the_highest_filled_level": "Zn with 3 O has 18% (and gains 0.53 e), In with 5 O has 12% (and gains 0.42 e), Zn with 4 O has 10% (and gains 0.21 e)", "closest_of_those_metals": "Zn–Zn at 2.76 Å, against 3.17 in the perfect film"}, "film's_change": {"furthest_move": "Zn by 0.66 Å", "move_over_0.5_Å": "1 Zn", "bonds_broken": "1 Zn–O", "bonds_made": "1 Zn–O"}, "atoms_within_3.5_Å_xyz": "Zn 1.45 0.29 0.18; Zn -1.01 1.10 1.14; In -0.58 -1.76 0.33; In -0.93 0.53 -2.14; O -1.77 1.85 -0.67; O -2.15 -1.16 -1.19; O -2.33 -0.42 1.53; O 0.37 2.74 0.70; O 0.71 -0.57 -2.84; O 2.43 -0.06 1.84; O 2.95 -0.87 -0.56; O 0.43 2.17 -2.23; O 0.67 -2.92 -1.23; O 0.94 -2.78 1.45; Ga -0.25 3.32 -0.99; O 2.88 1.90 -0.51", "trapped_electrons'_Kohn–Sham_level_eV": {"r²SCAN": -0.76, "HSE06": -1.36, "DD-PBE0": -2.22, "HISS": -1.85, "HSE06, relaxed": -1.43}, "formation_energy_eV": {"r²SCAN": 3.87, "HSE06": 3.7, "DD-PBE0": 3.78, "HISS": 4.26, "HSE06, relaxed": 3.69}, "a_lower_form_one_hop_away": {"hop": "the vacancy moves", "barrier_in_r²SCAN_eV": 1.01, "formation_energy_eV": {"r²SCAN": 2.3, "HSE06": 2.06, "DD-PBE0": 2.08, "HISS": 2.34, "HSE06, relaxed": 2.05}}}], "level_(+2/0)_from_the_conduction_edge_eV": {"r²SCAN": 0.29, "HSE06": 0.05, "DD-PBE0": -0.36, "HISS": -0.29}, "that_level_with_the_lower_forms_one_hop_away_eV": {"r²SCAN": -0.2, "HSE06": -0.42, "DD-PBE0": -0.85, "HISS": -0.82, "HSE06, relaxed": -0.44}, "stable_charge_at_the_conduction_edge,_before_any_hop": {"r²SCAN": "+2", "HSE06": "+2", "DD-PBE0": "0", "HISS": "0"}, "those_methods_agree_on_it": false, "levels_with_every_charge_at_the_chosen_site_eV": {"(+2/0)": {"r²SCAN": -0.09, "HSE06": -0.35, "DD-PBE0": -0.78, "HISS": -0.74, "HSE06, relaxed": -0.38}, "(+2/+1)": {"r²SCAN": 0.06, "HSE06": -0.15, "DD-PBE0": -0.56, "HISS": -0.49, "HSE06, relaxed": -0.16}, "(+1/0)": {"r²SCAN": -0.23, "HSE06": -0.56, "DD-PBE0": -0.99, "HISS": -0.99, "HSE06, relaxed": -0.59}}, "correlation_energy_U_there,_the_second_electron's_level_less_the_first's_eV": {"r²SCAN": -0.29, "HSE06": -0.41, "DD-PBE0": -0.43, "HISS": -0.51, "HSE06, relaxed": -0.43}, "notes": ["At charge +2, relaxing in HSE06 led to another structure, with a move of 0.8 Å, so that has no value.", "At charge +1, in r²SCAN, the highest filled level lies over the conduction edge or within 0.6 eV of it, so in a larger cell the band may take its electrons.", "In r²SCAN and HSE06, the other charge is the stable one after that hop."], "note_on_the_runs": "A run of rough relaxations has up to four, with the time of all and the steps of the longest.", "run_times": ["rough r²SCAN relaxations of a search, in our DFT code, 42 runs (167 to 168 atoms): 48 to 728 s each on 8 vCPUs (AMD EPYC).", "relaxations with a learned potential, and not DFT, 2 runs (167 atoms): 3 to 5 s each on one shared H100.", "r²SCAN relaxation and single point, in our DFT code, 7 runs (167 to 168 atoms): 203 to 419 s each on 8 vCPUs (AMD EPYC).", "single points in HSE06, DD-PBE0, HISS, with the search for lower states, in our DFT code, 5 runs (167 to 168 atoms): 40 to 74 s each on one H200.", "HSE06 relaxation and single point, in our DFT code, 5 runs (167 to 168 atoms): 22 to 51 s each on one H200.", "rough r²SCAN relaxations of a search, in our DFT code (167 atoms): 365 s on 4 vCPUs (Intel Xeon).", "the molecule O₂ in each method, in our DFT code (2 atoms): 69 s on one H200.", "r²SCAN force constants by finite differences, in our DFT code (168 atoms): 282 s on 8 vCPUs (AMD EPYC).", "single points in r²SCAN, HSE06, DD-PBE0, HISS, with the search for lower states, in our DFT code (168 atoms): 120 s on one H200.", "single points in HSE06, with the search for lower states, in our DFT code (168 atoms): 39 s on one H200."]}